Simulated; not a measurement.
{"formula": "Zr2RuZn3", "space_group": "R-3m", "property": "electric field gradients and quadrupole couplings", "method": {"name": "r²SCAN", "program": "dft", "known_error": "In our tests on 74 crystals, none a known magnet or with a U, 83 quadrupole couplings lay typically 10% from the measured ones, but small ones can be far off, and in four salts with nearly degenerate d orbitals Fe's Mössbauer splittings were mostly 1.6 to 3 times too large."}, "notes": ["The gradients are for atoms at rest. Vzz is the tensor's principal value of largest size. A coupling is the size of eQVzz/h, for the isotope's tabulated quadrupole moment Q (Stone, IAEA, INDC(NDS)-0833, 2021).", "The gradients are those of the magnetic state, whose order, uneven filling of the orbitals or slight distortion can give a site a gradient or an asymmetry that the structure's symmetry forbids. Where it makes a site's atoms differ, the largest is given. An NQR line leaves out the hyperfine field of that order, which would split it."], "caution": "Some of these results are doubtful; see the notes after them.", "values": {"sites": {"Zr": {"Vzz_1e21_V_per_m2": 5.1, "asymmetry": 0.0, "isotope": "91Zr", "quadrupole_coupling_size_MHz": 21.7, "highest_NQR_line_MHz": 6.51}, "Ru": {"Vzz_1e21_V_per_m2": 4.59, "asymmetry": 0.0, "isotope": "101Ru", "quadrupole_coupling_size_MHz": 51.0, "highest_NQR_line_MHz": 15.3}, "Zn": {"Vzz_1e21_V_per_m2": -4.81, "asymmetry": 0.46, "Vzz_axis": "towards a neighbouring Ru", "isotope": "67Zn", "quadrupole_coupling_size_MHz": 14.2, "highest_NQR_line_MHz": 4.1}}}, "structure": {"cell": {"a": 5.124, "c": 12.921}, "sites": [["Zr", "6c", 0, 0, 0.3734], ["Ru", "3a", 0, 0, 0], ["Zn", "9d", 0.5, 0, 0.5]], "relaxed_in": "r²SCAN", "starting_structure": "a calculated one from the Alexandria database"}, "ground_state": {"method": "r²SCAN", "program": "dft", "energy_above_hull_meV_per_atom": 85, "magnetic_order": "ferrimagnetic"}, "notes_on_the_results": {"notes": ["At Zr and Ru, a coarser mesh of k-points may change the gradient by up to a quarter, or by 0.04 × 10²¹ V/m² where it is small.", "The remaining notes are on the crystal's structure and ground state.", "DFT often gives a metal weak moments that the real one lacks, so this one's may not be real."]}, "run_times": {"this_property": ["r²SCAN single point with electric field gradients, 2 runs (6 atoms, spin-polarised): 33 s (2,000 k-points) and 43 s (16×16×16 k-mesh) on 16 vCPUs (AMD EPYC)."]}}